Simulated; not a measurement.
{"reaction": "Ti(NMe2)4(OH2) → Ti(NMe2)4 + H2O", "what": "Loss of OH2 from aquatetrakis(dimethylamido)titanium as a neutral molecule, in the gas", "ligands": {"NMe2": "dimethylamido", "OH2": "aqua"}, "about": "Each species is calculated as one uncharged molecule in vacuum, in its lowest form found, whatever its form in a real solid, liquid or vapour. Molecules are chosen to fill series, and some have never been made.", "series": ["Loss of OH2 from M(NMe2)4(OH2) as a neutral molecule, in the gas", "Loss of L from Ti(NMe2)4L as a neutral molecule, in the gas", "Loss of OH2 from Ti(OH2)Z4 as a neutral molecule, in the gas"], "method": {"program": "The DFT code, in Gaussian basis sets, with all electrons and scalar relativity (X2C).", "structures": "Shapes, conformers and spins were searched with the learned potential OrbMol-v2. The lowest few of each spin were then relaxed in PBE0-D3(BJ), which also gave the harmonic vibrations. That used x2c-TZVPPall on C and H, and the energies' basis on other atoms.", "energies": "Single points on those structures, each with a search for lower electronic states, in x2c-TZVPPall (quadruple zeta from K on) with added diffuse functions, and with no counterpoise correction. Open shells are unrestricted, and so is a singlet where that lowers it. Each species has the spin that is lowest in ωB97M-V, which is the main method. ωB97M(2) is a double hybrid.", "CCSD(T)": "On restricted Hartree–Fock orbitals, in x2c-TZVPPall, plus MP2's change on going to x2c-QZVPPall with added diffuse functions. Hf to Hg instead have cc-pwCVTZ-PP and cc-pwCVQZ-PP, with core potentials. The valence is correlated, with any shells just under it, and the rest is frozen. It isn't extrapolated to a complete basis.", "thermal_terms": "An ideal gas at 1 bar, of rigid rotors with PBE0-D3(BJ)'s unscaled harmonic vibrations. The entropy of modes under about 100 cm⁻¹ is damped by Grimme's formula. Only one conformer counts, so entropies and free energies of floppy molecules are rough. All the methods share these terms, and the spin–orbit shift.", "charges_and_bond_orders": "Intrinsic charges and spin populations come from the DFT code's own form of intrinsic atomic orbitals, and bond orders are Wiberg–Mayer indices in similar orbitals.", "spin_orbit_coupling": "Only degenerate radicals' first-order lowering is counted, from their PBE0 orbitals, or for a free atom from the DFT code's built-in PBE atom."}, "check_against_measurements": "This reaction counts as unchecked, as the check had too few cases like it. On 25 measured binding enthalpies of neutral ligands (mostly CO on transition metals, and amines and ethers on group 13), ωB97M-V is off by a mean of 13 kJ/mol (12%), and misses the marks that were set beforehand.", "check_of_the_search": "Of 139 random reactions that were searched again, with 2.5 times the effort and other random starts, 0 of 263 species and 2 of 32 saddles came out over 4 kJ/mol lower. The largest fall in a barrier was 41 kJ/mol (13%). The reaction enthalpies moved by a mean of 0.1 kJ/mol (0.04%). That leaves out 1 whose repeat hadn't ended.", "products_less_reactants": {"enthalpy_at_298_K_kJ_per_mol": {"ωB97M-V": 20.0, "PBE0-D3(BJ)": 21.2, "r²SCAN-D4": 23.0, "ωB97M(2)": 20.4, "CCSD(T)": 20.4}, "agreement": "The 5 values agree on its sign. They span 3 kJ/mol, or 15% of ωB97M-V's.", "its_parts_kJ_per_mol": {"ωB97M-V electronic energy": 27.0, "spin–orbit shift": 0.0, "PBE0-D3(BJ) zero-point energy": -8.7, "heating to 298 K": 1.7}, "PBE0-D3(BJ)_entropy_at_298_K_J_per_mol_K": 123, "ωB97M-V_Gibbs_energy_at_1_bar_kJ_per_mol": {"298 K": -17, "500 K": -43, "700 K": -68}, "D3(BJ)_dispersion's_part_of_PBE0's_value_kJ_per_mol": 11.5}, "the_broken_bond_in_PBE0-D3(BJ)": {"ligand": "OH2", "binds": "not bonded to the centre", "distances_Å": {"Ti–O": 3.674}, "bond_order": 0.0, "ligand's_intrinsic_charge_e": -0.06, "ligand's_Bader_charge_e": -0.04, "electronic_energy_to_part_the_unrelaxed_fragments_kJ_per_mol": 34, "their_relaxation_afterwards_kJ_per_mol": {"the rest": -5, "the ligand": -1}}, "ceilings_on_the_rate": {"method": "A rough ceiling, as no path was searched: the equilibrium constant, times the rate at which the two products would rejoin if every collision of hard spheres 5 Å across did so, and at most kT/h. A barrier to rejoining, a change of spin or the need to line up makes the real rate lower, perhaps by powers of ten. It's the forward rate alone, in the high-pressure limit, so a small molecule at a reactor's pressure can be far slower, and a surface far faster. The rates aren't checked against measurements, and an error of 10 kJ/mol changes one 8-fold at 300 °C. The methods share their entropies, whose error can be tenfold too, and isn't in the spread.", "200 °C": "In every method it's at the cap that kT/h sets, 10^13.0 per s, so the energies don't limit it.", "300 °C": "In every method it's at the cap that kT/h sets, 10^13.1 per s, so the energies don't limit it.", "400 °C": "In every method it's at the cap that kT/h sets, 10^13.1 per s, so the energies don't limit it."}, "species": [{"species": "Ti(NMe2)4(OH2)", "name": "aquatetrakis(dimethylamido)titanium", "formula": "C8H26N4OTi", "spin": "singlet", "starts_relaxed": {"by the learned potential": 56, "by DFT, until clearly higher": 3}, "in_PBE0-D3(BJ)": {"bonds_to_the_centre": [{"ligand": "NMe2", "count": 1, "distances_Å": {"Ti–N": 1.894}, "bond_order": 0.99, "relaxed_force_constant_N_per_m": 313, "ligand's_intrinsic_charge_e": -0.3}, {"ligand": "NMe2", "count": 1, "distances_Å": {"Ti–N": 1.936}, "bond_order": 0.84, "relaxed_force_constant_N_per_m": 242, "ligand's_intrinsic_charge_e": -0.34}, {"ligand": "NMe2", "count": 1, "distances_Å": {"Ti–N": 1.882}, "bond_order": 1.01, "relaxed_force_constant_N_per_m": 318, "ligand's_intrinsic_charge_e": -0.29}, {"ligand": "NMe2", "count": 1, "distances_Å": {"Ti–N": 1.907}, "bond_order": 0.95, "relaxed_force_constant_N_per_m": 294, "ligand's_intrinsic_charge_e": -0.33}, {"ligand": "OH2", "count": 1, "binds": "not bonded to the centre", "distances_Å": {"Ti–O": 3.674}, "bond_order": 0.0, "ligand's_intrinsic_charge_e": -0.06}], "angles_degrees": {"N–Ti–N": [107, 108, 110, 114]}, "centre's_charge_e": {"intrinsic": 1.32, "Bader": 2.12}, "dipole_moment_D": 2.51, "highest_filled_level_eV": -5.97, "orbital_gap_eV": 5.35, "zero_point_energy_kJ_per_mol": 920.8, "entropy_at_298_K_J_per_mol_K": 672, "strongest_harmonic_infrared_bands_[cm⁻¹,km/mol]": [[985, 347], [994, 211], [2969, 524], [2975, 276], [3571, 467]], "atoms_Å": "Ti 0.000 0.000 0.000; C 0.853 2.212 -1.614; N -0.297 1.483 -1.139; C -1.535 2.000 -1.658; H 1.777 1.786 -1.212; H 0.815 3.268 -1.312; H 0.926 2.188 -2.711; H -1.690 3.047 -1.360; H -2.376 1.415 -1.288; H -1.554 1.974 -2.758; C 1.417 -1.376 -2.155; N 1.439 -1.059 -0.745; C 2.753 -1.253 -0.177; H 2.188 -0.816 -2.703; H 0.454 -1.118 -2.602; H 1.594 -2.445 -2.336; H 2.757 -1.003 0.884; H 3.502 -0.622 -0.677; H 3.086 -2.295 -0.275; C 0.703 1.983 2.199; N 0.498 0.655 1.693; C 0.693 -0.377 2.682; H 0.542 2.718 1.410; H 0.011 2.212 3.022; H 1.723 2.113 2.588; H -0.006 -0.270 3.524; H 1.712 -0.358 3.093; H 0.537 -1.374 2.253; C -2.131 -1.835 -0.900; N -1.655 -0.940 0.121; C -2.564 -0.860 1.235; H -1.416 -1.919 -1.721; H -2.304 -2.850 -0.510; H -3.086 -1.493 -1.325; H -2.183 -0.179 1.996; H -3.552 -0.494 0.920; H -2.719 -1.843 1.705; O 0.635 -3.567 0.606; H -0.312 -3.704 0.582; H 0.771 -2.735 0.118"}}, {"species": "Ti(NMe2)4", "name": "tetrakis(dimethylamido)titanium (TDMAT)", "formula": "C8H24N4Ti", "spin": "singlet", "starts_relaxed": {"by the learned potential": 32, "by DFT, until clearly higher": 1}, "in_PBE0-D3(BJ)": {"bonds_to_the_centre": [{"ligand": "NMe2", "count": 4, "distances_Å": {"Ti–N": 1.903}, "bond_order": 0.95, "relaxed_force_constant_N_per_m": 297, "ligand's_intrinsic_charge_e": -0.33}], "angles_degrees": {"N–Ti–N": [109, 110]}, "centre's_charge_e": {"intrinsic": 1.33, "Bader": 2.12}, "dipole_moment_D": 0.01, "highest_filled_level_eV": -5.78, "orbital_gap_eV": 5.34, "zero_point_energy_kJ_per_mol": 855.4, "entropy_at_298_K_J_per_mol_K": 607, "strongest_harmonic_infrared_bands_[cm⁻¹,km/mol]": [[601, 274], [993, 619], [1292, 217], [2964, 1028], [2997, 401]], "atoms_Å": "Ti 0.000 0.000 0.000; C -1.361 -0.550 -2.479; N -1.520 -0.034 -1.143; C -2.874 0.354 -0.856; H -2.006 -1.423 -2.659; H -1.615 0.203 -3.240; H -0.328 -0.861 -2.655; H -3.223 1.143 -1.538; H -2.958 0.728 0.165; H -3.569 -0.493 -0.962; C 0.162 -2.879 -0.083; N 0.926 -1.658 -0.118; C 2.335 -1.890 -0.283; H 0.453 -3.517 0.764; H -0.906 -2.666 0.014; H 0.300 -3.472 -0.999; H 2.879 -0.946 -0.318; H 2.549 -2.435 -1.215; H 2.746 -2.490 0.542; C 1.137 2.187 -1.745; N 1.159 1.412 -0.535; C 2.191 1.835 0.377; H 0.338 1.847 -2.404; H 2.087 2.108 -2.294; H 0.972 3.255 -1.540; H 2.161 1.245 1.298; H 3.194 1.717 -0.060; H 2.080 2.893 0.657; C -0.596 -0.659 2.886; N -0.565 0.277 1.796; C -0.994 1.596 2.184; H -0.255 -1.642 2.559; H 0.053 -0.338 3.715; H -1.610 -0.770 3.296; H -0.932 2.290 1.341; H -2.036 1.597 2.539; H -0.374 2.004 2.996"}}, {"species": "H2O", "name": "water", "formula": "H2O", "smiles": "O", "spin": "singlet"}], "notes_on_the_results": {"remarks": ["In the lowest form found, OH2 is only loosely held, over 1.3 times the sum of the covalent radii from the centre."]}, "run_times": ["search over shapes, conformers and spins, with the learned potential OrbMol-v2, 3 runs (3 to 40 atoms): 13 to 734 s each on 4 vCPUs (AMD EPYC).", "PBE0-D3(BJ) relaxations and vibrations, in the DFT code, 2 runs (37 to 40 atoms): 271 to 600 s each on 16 vCPUs (AMD EPYC).", "single points in four functionals, with PBE0's charges and bond orders, in the DFT code, 2 runs (37 to 40 atoms): 185 to 202 s each on 16 vCPUs (AMD EPYC).", "PBE0-D3(BJ) relaxations and vibrations, in the DFT code (3 atoms): 7 s on 4 vCPUs (AMD EPYC).", "single points in four functionals, with PBE0's charges and bond orders, in the DFT code (3 atoms): 13 s on 4 vCPUs (AMD EPYC).", "CCSD(T) in a triple-zeta basis, and MP2 in a quadruple-zeta one, in the DFT code (40 atoms): 118 s on one H200.", "CCSD(T) in a triple-zeta basis, and MP2 in a quadruple-zeta one, in the DFT code (37 atoms): 105 s on one H100.", "CCSD(T) in a triple-zeta basis, and MP2 in a quadruple-zeta one, in the DFT code (3 atoms): 3 s on 4 vCPUs (AMD EPYC).", "PBE0-D3(BJ) single points of the two unrelaxed fragments, in the DFT code (37 atoms): 12 s on 16 vCPUs (AMD EPYC)."]}